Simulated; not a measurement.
{"formula": "Sc3PdAl3Ge2", "space_group": "P-62m", "property": "orbital make-up of the electronic states", "method": {"name": "r²SCAN, with Löwdin's projections of the states", "program": "our DFT code", "known_error": "In our tests on 61 crystals, our DFT code and VASP agreed within 0.05 eV on a centre and 1 point on a share nine times in ten, but another choice of orbitals often changes a share by 10 to 60% of itself, and typically moves a centre by 0.1 eV, or by 0.3 for an early metal's d and 0.7 for a metal's p."}, "notes": ["Our DFT code projects the states on free atoms' orbitals, made orthogonal by Löwdin's method, and our own script averages over energy, so counts and shares are approximate.", "A shell's centre is the mean energy of the middle 80% of its filled states, over all its element's atoms, and its marks are the means around their 10% and 90% points. Its count includes its share of the bonds, so a formally empty shell has one too.", "Energies are from the Fermi level, and states are counted down to −12 eV, or −17 for Sc 3d, Al 3p, Ge 4s and Ge 4p. A shell may have gaps between its marks, so its centre is a mean and needn't be a level. Weight in a distant band can pull a mark far out, and the centre too.", "Densities of states are of both spins, and are converged to about 5%, except beside narrow peaks and in dips. Those at the Fermi level are averaged over about 0.1 eV, so beside a steep edge they take in its tail.", "The rest of the states lies in shells that aren't named, such as most elements' outer s, or in no orbital, as between the atoms. Most metals' empty p shells aren't projected on, so their neighbours' counts and shares take in part of that weight.", "The d shell of Sc is wide enough to take in part of the neighbours' states, so its weight in the filled states and at the Fermi level can be too high."], "structure": {"cell": {"a": 6.679, "c": 4.069}, "sites": [["Sc", "3f", 0.4176, 0, 0], ["Pd", "1a", 0, 0, 0], ["Al", "3g", 0.7607, 0, 0.5], ["Ge", "2d", "1/3", "2/3", 0.5]], "relaxed_in": "r²SCAN", "starting_structure": "a calculated one from the Open Quantum Materials Database"}, "values": {"filled_shells": {"Sc 3d": {"electrons_per_atom": 1.9, "centre_eV": -2.3, "lower_mark_eV": -6.3, "upper_mark_eV": -0.3}, "Pd 4d": {"electrons_per_atom": 9.3, "centre_eV": -4.59, "lower_mark_eV": -5.8, "upper_mark_eV": -3.3}, "Al 3p": {"electrons_per_atom": 2.3, "centre_eV": -3.95, "lower_mark_eV": -9.0, "upper_mark_eV": -1.1}, "Ge 4s": {"electrons_per_atom": 1.3, "centre_eV": -9.55, "lower_mark_eV": -10.9, "upper_mark_eV": -5.0}, "Ge 4p": {"electrons_per_atom": 3.2, "centre_eV": -3.53, "lower_mark_eV": -6.4, "upper_mark_eV": -1.7}}, "states_at_the_fermi_level_per_eV_per_atom": 0.42, "mean_states_per_eV_per_atom_in_ranges_from_the_fermi_level": {"−1.5 to 0 eV": 0.29, "−0.3 to 0 eV": 0.42, "0 to 0.3 eV": 0.43, "0 to 1.5 eV": 0.61}, "shares_at_the_fermi_level_percent": {"Sc 3d": 56, "Al 3p": 19, "Ge 4p": 8, "Pd 4d": 7, "Ge 4s": 1, "the rest": 9}, "states_at_the_fermi_level_per_eV_per_atom_of_its_element": {"Sc 3d": 0.72, "Pd 4d": 0.25, "Al 3p": 0.25, "Ge 4s": 0.029, "Ge 4p": 0.15}}, "ground_state": {"method": "r²SCAN", "program": "our DFT code", "energy_above_hull_meV_per_atom": 0, "magnetic_order": "none"}, "notes_on_the_results": {"notes": ["Within 1.5 eV of the Fermi level the density of states, per eV and atom and averaged over about 0.1 eV, is highest (0.97) at +0.75 eV. Within 1.5 eV of the Fermi level it is lowest (0.13) at −0.80 eV."]}, "run_times": {"this_property": ["Our DFT code, r²SCAN single point with density of states (9 atoms, 324 k-points, 2,304-point k-mesh for the density of states): 18 s on 16 vCPUs (AMD EPYC)."]}}